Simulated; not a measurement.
{"formula": "La(CN2)F", "space_group": "P2_1/m", "property": "elastic stiffness", "method": {"name": "r²SCAN, from the stresses under strains of about 1% with the atoms relaxed, at 0 K", "program": "dft", "known_error": "In our tests of r²SCAN on semiconductors and insulators without moments, the bulk modulus was typically 6% from the measured one (167 crystals), and the shear modulus 4%, mostly too high (57)."}, "notes": ["The constants are the independent ones, in Voigt's notation, with x along a and y in the plane of a and b.", "The first three moduli are a polycrystal's, as Hill's means of Reuss's and Voigt's bounds, and they give the sound speeds and the Debye temperature. The hydrostatic bulk modulus is a single crystal's, in the limit of zero pressure. The minimum conductivity is Cahill's estimate of what vibrations alone would carry in the same solid fully disordered, at high temperature, and isn't the crystal's.", "An elastically stable crystal can still have unstable vibrations.", "The remaining notes are on the crystal's structure and ground state.", "The gap in r²SCAN is typically 20 to 30% too narrow, by our tests."], "values": {"bulk_modulus_GPa": 92.5, "shear_modulus_GPa": 39.4, "young_modulus_GPa": 103, "poisson_ratio": 0.31, "elastically_stable": true, "elastic_constants_GPa": {"C11": 176, "C12": 80.2, "C13": 70.8, "C22": 154, "C23": 66.1, "C33": 134, "C44": 36.0, "C55": 49.1, "C66": 55.2, "C15": -53.8, "C25": 0.1, "C35": -17.1, "C46": 5.7}, "density_g_per_cm3": 4.88, "hydrostatic_bulk_modulus_GPa": 85.2, "bulk_modulus_bounds_GPa": [85.2, 99.8], "shear_modulus_bounds_GPa": [34.3, 44.5], "universal_anisotropy_index": 1.7, "bulk_over_shear_modulus": 2.35, "young_moduli_along_x_y_z_GPa": [72.5, 90.1, 95.2], "linear_compressibilities_along_x_y_z_per_TPa": [5.2, 1.71, 4.83], "longitudinal_sound_speed_km_per_s": 5.45, "transverse_sound_speed_km_per_s": 2.84, "mean_sound_speed_km_per_s": 3.18, "debye_temperature_K": 398, "minimum_lattice_thermal_conductivity_W_per_m_K": 1.1}, "structure": {"cell": {"a": 5.4, "b": 3.984, "c": 6.476, "beta": 104.59}, "sites": [["La", "2e", 0.1846, 0.25, 0.2976], ["C", "2e", 0.3377, 0.25, 0.8173], ["N", "2e", 0.1526, 0.25, 0.8951], ["N", "2e", 0.5126, 0.25, 0.7278], ["F", "2e", 0.84, 0.25, 0.4739]], "relaxed_in": "r²SCAN", "starting_structure": "a calculated one from the Alexandria database"}, "ground_state": {"method": "r²SCAN", "program": "dft", "energy_above_hull_meV_per_atom": 0, "magnetic_order": "none"}, "run_times": {"this_property": ["r²SCAN relaxation in a fixed cell for the elastic constants, 9 runs (10 atoms, 144 k-points): from 5 s (2 steps) to 14 s (5 steps) on 16 vCPUs (AMD EPYC), summing to 95 s."]}}